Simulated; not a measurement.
{"formula": "Zr6RhZn5", "space_group": "Immm", "property": "plasma frequency and Fermi velocity", "method": {"name": "r²SCAN", "program": "The DFT code and BoltzTraP2 26.3.1", "known_error": "In our tests on 28 metals, its plasma frequencies missed the measured ones by 13% in the median and were mostly too high, most of all in the magnets Fe and FeSn, at 1.7 and 2.6 times the measured."}, "notes": ["BoltzTraP2 interpolated the bands from 2800 irreducible k-points. The sums over the Fermi surface are at 300 K, without spin–orbit coupling. The plasma frequency is Drude's, unscreened. All electrons are taken to have one mean free path λ, which isn't calculated. Correlations that make electrons heavier are left out."], "structure": {"cell": {"a": 4.686, "b": 6.609, "c": 14.143}, "sites": [["Zr", "4g", 0, 0.2474, 0], ["Zr", "8l", 0, 0.2512, 0.3344], ["Rh", "2b", 0, 0.5, 0.5], ["Zn", "2c", 0.5, 0.5, 0], ["Zn", "4i", 0, 0, 0.1697], ["Zn", "4j", 0.5, 0, 0.3328]], "relaxed_in": "r²SCAN", "starting_structure": "a calculated one from the Alexandria database"}, "values": {"plasma_frequency_eV": 2.02, "rms_fermi_velocity_1e5_m_per_s": 2.18, "resistivity_times_mean_free_path_1e-16_ohm_m2": 28.6, "lowest_plasma_frequency_eV": 1.85, "highest_plasma_frequency_eV": 2.25, "resistivity_times_mean_free_path_along_best_axis_1e-16_ohm_m2": 23.8, "resistivity_times_mean_free_path_along_worst_axis_1e-16_ohm_m2": 31.8}, "ground_state": {"method": "r²SCAN", "program": "dft", "energy_above_hull_meV_per_atom": 44, "magnetic_order": "none"}, "notes_on_the_results": {"notes": ["The plasma frequency is 2.25 eV along a, 1.94 along b and 1.85 along c, with a root mean square of 2.02. On their own k-mesh, these sums have 0.60 states per eV and atom at the Fermi level.", "The resistivity times λ is 23.8 × 10⁻¹⁶ Ω m² along a, 31.7 along c and 31.8 along b, with a harmonic mean of 28.6."]}, "run_times": {"this_property": ["r²SCAN single point with band energies, 10 runs (12 atoms, 192 k-points): from 5 s (bands at 65 k-points) to 86 s (bands at 1,400 k-points) on 16 vCPUs, summing to 4.7 min.", "BoltzTraP2, band interpolation and Boltzmann transport, 5 runs (12 atoms): from 2 s (7 bands, 65 irreducible k-points) to 40 s (8 bands, 2,800 irreducible k-points) on 4 vCPUs (Intel Xeon), summing to 55 s.", "Together these used 79 vCPU-minutes."]}}